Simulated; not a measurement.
{"step": "Pt(CH3)3* → Pt(CH3)2* + CH3*", "face": "PtSi(011)", "about": "Part of a network of reactions for the thermal atomic layer deposition of PtSi on itself. The slab was cut from the crystal at rev-vdW-DF2's lattice (a = 5.657, b = 3.626, c = 5.967 Å), and is 8.2 Å thick, with its lowest 50% of atoms held and Si outermost. In rev-vdW-DF2 it had the lowest surface energy of 37 endings of 9 low-index faces that aren't polar, each in its smallest cell, at chemical potentials midway between those of the film's equilibria with its two neighbouring solids. In rev-vdW-DF2's tests of this slab with Cl, CO and an adatom, a finer k-mesh than the energies' moved an energy of adsorption by up to 0.02 eV (1.4%), and more held layers by 0.11 eV (9.7%), where the percentages are of those energies' mean size.", "method": "Plane-wave PAW DFT in our DFT code. rev-vdW-DF2 made the structures and vibrations, from starts that learned potentials proposed, and r²SCAN+rVV10, optB88-vdW and RPBE are single points on those structures. optB88-vdW is close kin to rev-vdW-DF2, so their agreement shows little, and RPBE has no dispersion, so it binds large fragments too weakly. A star marks what is adsorbed. Each fragment is alone in its cell on a clean face, where a film that grows is crowded and rough. Energies are electronic, with no zero-point energy unless they say so. The slab is Pt48Si48, with its lowest 48 atoms held, in a cell of 1.58 nm² by 25 Å, with a dipole correction. Its k-mesh is 2×2 shifted for structures and 2×2 shifted for energies, which are extrapolated from a Gaussian smearing of 0.2 eV. Each energy had a search for lower electronic states. rev-vdW-DF2's also tested for a magnet, and the other methods have spin only where it found one. Wavenumbers are with the slab held still, so by the reduced mass the stretch of a bond to one of its atoms is too low, by up to about half where that atom is much the lighter. Reactants and products are each at their lowest found, and apart, from runs that aren't among those timed here. Atoms count as bonded within 1.22 times the sum of their covalent radii plus 0.1 Å, and hollows of different stacking aren't told apart.", "search": "The learned potential PET-MAD began 18 scans and 40 guesses with the bonds half made, and refined the lowest, which it also tried at 24 other places. Another learned potential climbed from 32 copies of the lowest tops. DFT tried 2 of the lowest paths, and a lower one may exist. Moves between sites and conformers are taken to be faster than the step. One calculator jumped between all these structures, which is the likely cause of any warning on its trajectory's energy.", "known_errors": ["Against 15 barriers of small molecules on Ru, Rh, Ir and NiAl, derived from measurements (three are those of functionals that match molecular beams, one of them RPBE), the mean absolute error was 0.41 eV (46% of the mean size) in rev-vdW-DF2, 0.50 (55%) in r²SCAN+rVV10, 0.35 (39%) in optB88-vdW and 0.16 (18%) in RPBE. On average rev-vdW-DF2 put the 7 from the gas 0.56 eV (77%) too low, the 5 splittings on the surface 0.29 eV (31%) too low and the 3 recombinations 0.28 eV (22%) too high. In rev-vdW-DF2, 29 differences between them of over 0.2 eV (0.87 on average) were 58% off, and 86% had the right sign. So rev-vdW-DF2 missed our pass mark (0.2 eV and 25%, with differences under 50% off and 85% right in sign). RPBE met it. Trends between faces are barely tested. No measured case had a halogen, a precursor or a large ligand, or was on Mo or a silicide.", "In all 26 whole reactions that were checked against tabulated enthalpies (of metal halides, carbonyls and RuO₄), all four methods put the way from the gaseous precursor to the film too far uphill, by a mean 1.6 to 1.9 eV a molecule (47% to 57% of the mean size). Their spread doesn't show this error, and how it's shared among the steps is unknown.", "A random 162 steps were searched again on PET-MAD alone, about three times as hard and from another seed. In rev-vdW-DF2 its top was over 0.1 eV lower (about 14% of a typical barrier) in 24, and that much higher in 11. Only 10 of the lower ones were converged saddles that lead to the products, and those were at most 0.5 eV lower.", "As a test of the program alone, VASP made r²SCAN+rVV10 single points on the same structures for 1099 steps of smaller fragments without spin. Its barriers differed from our DFT code's by a mean 0.004 eV (0.6% of their mean size), and by at most 0.03."], "outcome": "In DFT a rough band between a minimum of the reactants and one of the products showed no saddle above both, so the top is the highest minimum on it.", "top_above_the_reactants_eV": {"rev-vdW-DF2": 0.0, "r²SCAN+rVV10": 0.0, "optB88-vdW": 0.0, "RPBE": -0.01, "range": "0.01 eV, of values near zero (0.00 eV without RPBE)"}, "reaction_energy_eV": {"rev-vdW-DF2": -1.58, "r²SCAN+rVV10": -1.77, "optB88-vdW": -1.57, "RPBE": -1.74, "range": "0.20 eV, 12% of their mean size (0.20 eV without RPBE)", "signs": "agree"}, "rates": {"about": "By transition-state theory, at kT/h over the highest in free energy of the top and the two sides, with no tunnelling, diffusion or count of equivalent paths. Where two fragments meet, a constant is per site, and is to be multiplied by both coverages. The adsorbate's atoms vibrate harmonically on a rigid slab, with imaginary modes and those under 50 cm⁻¹ raised to that, which understates the entropy of what is loosely bound.", "°C": [200, 300, 400], "forward": {"rev-vdW-DF2_zero_point_change_to_the_top_eV": 0.0, "rev-vdW-DF2_prefactor_over_the_top_at_300_°C_per_s": "1.1e+13", "log10_rate_constant_per_s": {"rev-vdW-DF2": [13.0, 13.1, 13.1], "r²SCAN+rVV10": [13.0, 13.1, 13.1], "optB88-vdW": [13.0, 13.1, 13.1], "RPBE": [13.0, 13.1, 13.1], "range": [0.0, 0.0, 0.0], "range_without_RPBE": [0.0, 0.0, 0.0]}}, "backward": {"rev-vdW-DF2_zero_point_change_to_the_top_eV": 0.02, "rev-vdW-DF2_prefactor_over_the_top_at_300_°C_per_s": "1.1e+13", "log10_rate_constant_per_s": {"rev-vdW-DF2": [-4.1, -1.1, 1.1], "r²SCAN+rVV10": [-6.2, -2.8, -0.3], "optB88-vdW": [-4.0, -1.0, 1.2], "RPBE": [-5.8, -2.4, -0.1], "range": [2.2, 1.8, 1.5], "range_without_RPBE": [2.2, 1.8, 1.5]}}}, "in_rev-vdW-DF2": {"apart": {"Pt(CH3)3*": "Pt to 2 Pt and 2 Si", "Pt(CH3)2*": "Pt to 2 Pt and 2 Si", "CH3*": "C to 1 Si"}, "along_the_path": {"before": {"eV_against_the_top_on_the_structures_mesh": 0.0, "parting_Pt1–C10_Å": 2.17, "bonded": "Pt to 2 Pt and 2 Si"}, "top": {"eV_against_the_top_on_the_structures_mesh": 0.0, "parting_Pt1–C10_Å": 2.17, "bonded": "Pt to 2 Pt and 2 Si"}, "after": {"eV_against_the_top_on_the_structures_mesh": -0.78, "parting_Pt1–C10_Å": 2.99, "bonded": "Pt to 2 Pt and 2 Si; C to 1 Si"}}, "at_the_top": {"bonds_to_the_slab_Å": {"Pt1–Si(s)": [2.38, 2.38], "Pt1–Pt(s)": [2.91, 3.06]}, "own_bonds_Å": {"Pt1–C2": 2.09, "Pt1–C6": 2.14, "Pt1–C10": 2.17}, "bader_charge_e": -0.35, "bader_charges_e": {"Pt1": -0.14, "C2": -0.07, "C6": -0.12, "C10": -0.12}, "work_function_eV": {"clean": 5.07, "with_it": 4.88}, "d_band_centre_of_the_bonded_atoms_when_clean_eV": -3.4, "largest_move_of_a_slab_atom_Å": 0.09, "wavenumbers_cm-1": "30 39 76 78 90 94 110 114 133 173 205 248 448 469 515 759 766 795 807 811 818 1156 1170 1203 1393 1399 1402 1412 1416 1424 2948 2951 2956 3046 3050 3053 3057 3060 3062", "structure_Å": "Pt1 0.00 0.00 1.48; C2 -1.42 0.35 2.97; H3 -1.17 -0.25 3.85; H4 -2.40 0.06 2.56; H5 -1.40 1.42 3.22; C6 0.73 -1.68 2.59; H7 -0.05 -2.42 2.78; H8 1.55 -2.13 2.01; H9 1.12 -1.28 3.53; C10 1.38 1.15 2.69; H11 1.34 2.23 2.54; H12 2.38 0.76 2.45; H13 1.11 0.92 3.73; Pt(s) 1.10 -0.34 -1.20; Pt(s) -1.67 0.57 -1.02; Si(s) 0.30 1.80 -0.05; Si(s) -0.90 -1.57 -0.06"}}, "doubts": ["Some of these results are doubtful; see the notes after them."], "notes_on_the_results": {"doubts": ["Pt(CH3)2* has a pose 0.10 eV lower in rev-vdW-DF2 that counts as broken, though its Pt–C distance is only 2.73 Å, so its energy depends on where a bond is taken to end."]}, "run_times": ["a search for a fragment's poses with the learned potential PET-MAD (109 atoms): 405 s on 16 vCPUs (AMD EPYC).", "a search for a step's saddles with the learned potential PET-MAD, 2 runs (109 atoms): 1,063 to 1,346 s each on 16 vCPUs (AMD EPYC).", "rev-vdW-DF2 search for a saddle and its ends in our DFT code, with the learned potential PET-MAD choosing the steps, 2 runs (109 atoms): 167 to 1,440 s each on 16 vCPUs (AMD EPYC).", "rev-vdW-DF2 relaxation of a slab in our DFT code (96 atoms): 43 s on 16 vCPUs (AMD EPYC).", "rev-vdW-DF2 single point on a slab in our DFT code, with a search for lower electronic states, 3 runs (96 to 109 atoms): 25 to 295 s each on 16 vCPUs (AMD EPYC).", "r²SCAN+rVV10 single point on a slab in our DFT code, with a search for lower electronic states, 2 runs (96 to 109 atoms): 137 to 142 s each on 16 vCPUs (AMD EPYC).", "optB88-vdW single point on a slab in our DFT code, with a search for lower electronic states, 2 runs (96 to 109 atoms): 42 to 45 s each on 16 vCPUs (AMD EPYC).", "RPBE single point on a slab in our DFT code, with a search for lower electronic states, 2 runs (96 to 109 atoms): 25 to 28 s each on 16 vCPUs (AMD EPYC).", "searches for saddles and their ends with a learned potential, and not DFT (109 atoms): 23 s on one shared H100.", "rev-vdW-DF2 force constants of an adsorbate by finite differences in our DFT code, 3 runs (109 atoms): 434 to 576 s each on 16 vCPUs (AMD EPYC)."]}